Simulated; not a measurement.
{"material": "amorphous SiO₂/largely crystalline HfO₂ with an oxide layer of 75% Be and 25% Ta", "family": "dipole layers between amorphous silica and largely crystalline hafnia", "design": {"dopant": "Be", "codopant": "Ta", "share": 25}, "added_cations_1e14_per_cm2": {"Be": 5.44, "Ta": 1.81}, "method": "Learned potentials made this structure. NEP89 quenched the two films, and PET-MAD relaxed them, and then, with every mass set to 25 u, melted the middle of the stack at 5000 K, held it at 3200 K for 4.5 ps, cooled it to 1400 K in 9 ps and then to 100 K, and relaxed it. r²SCAN at 500 eV (PAW, Γ point, dipole correction) then relaxed it for up to 12 steps, towards 0.12 eV/Å. Atoms tagged 0 stayed where the potentials put them, and those tagged 2 moved as one body. The undoped stacks' and crystalline oxides' values were calculated beforehand in the DFT code, with the same PAW files. A threshold shift is the vacuum step of a blank, which is the same stack with a layer of HfO₂, less this stack's.", "check_against_measurements": "This method missed its check: for six elements, differences between mean shifts were 0.32 V off, where 0.25 was allowed and predicting no change gives 0.44. That supports a large change's direction, and not its size. The other quantities are unchecked. No measured shift was compared for Be.", "limits": "There is no silicon channel, gate metal or fixed charge, and the layer was put at the interface by hand. The potentials have no explicit long-range electrostatics. PET-MAD's energies favour large dipoles more than r²SCAN's do, so it probably exaggerates differences between layers. The slab's free faces can set its gap. The melt's height is fixed by an assumed volume for each oxide, which the added thickness mostly repeats.", "note": "This is one small glass. Its step scatters from glass to glass by 0.6 to 1.2 V, depending on the layer, so only the mean of many is a prediction. A state's shares are as the DFT code divides it among the atoms, and another division would give other shares.", "zero_of_the_shifts": "The blank only adds HfO₂ to HfO₂, which should shift nothing, yet its vacuum step lies 0.26 ± 0.05 V from that of the stack with no layer, for an unknown cause. So the zero of these shifts is unsure by about that much, and those from the blank were mostly more negative than the measured ones.", "threshold_shift_of_all_cells_V": {"mean": 0.172, "standard_error": 0.075, "cells": 128, "mean_from_the_stack_with_no_layer": 0.437}, "r2SCAN": {"vacuum_step_hafnia_less_silica_eV": -1.348, "slab_gap_eV": 4.301, "highest_filled_state_shares": {"O": 0.94, "Si": 0.03, "Hf": 0.0, "Ta": 0.01, "Be": 0.02}, "lowest_empty_state_shares": {"O": 0.39, "Si": 0.0, "Hf": 0.55, "Ta": 0.06, "Be": 0.0}, "threshold_shift_V": -0.482, "largest_force_left_eV_per_angstrom": 0.113, "dopants": {"Be": {"effective_coordination_number": 3.3, "oxygen_bond_angstrom": 1.595, "share_of_its_oxygens_on_Si": 0.56, "share_of_its_oxygens_on_Hf": 0.5}, "Ta": {"effective_coordination_number": 4.16, "oxygen_bond_angstrom": 1.889, "share_of_its_oxygens_on_Si": 0.33, "share_of_its_oxygens_on_Hf": 0.56}}, "Si_O_Si_bridges": 40, "oxygens_on_one_Si": 16, "O_O_bonds": 0}, "structure_from_the_learned_potentials": {"cell_angstrom": [10.5, 10.5, 28.0], "elements": "O O Si O O Si O O O O Si Si O Si O O Si Si Si O Si O O O Si Si O O O O Si Si O O O O Si O O O O O Si O Si Si O Si O O O O Si O O O O O O O O Si O Si Si Si O O Si O O O O O Hf O O O O O O Hf Hf Hf Hf O Hf Hf O O O O O O O Hf O Hf O O O O O O Hf O Hf Hf O O Hf O Hf O O O O O Hf Hf Hf O O Hf O O O Hf O O O Hf Hf O O Hf O O O O Hf Hf O O O Ta Be O Be O O O O O O Be O Be Ta O O Be Be", "tags": "1001110011011110011100101001010001101000000101000011000101100111111101012112212121111221111122222121122112221122212211111111222211122122121122221111111111111111111", "positions_angstrom": [[10.399, 6.476, 10.618], [4.109, 6.675, 7.357], [1.584, 4.051, 7.88], [0.865, 8.244, 12.265], [7.686, 5.884, 10.67], [2.236, 2.86, 10.677], [2.352, 7.379, 5.604], [8.678, 5.124, 7.497], [3.162, 1.679, 10.128], [8.254, 3.121, 9.4], [1.629, 8.667, 6.325], [9.189, 5.695, 11.286], [9.416, 7.975, 14.532], [2.426, 8.821, 9.408], [7.178, 9.493, 12.304], [1.655, 8.47, 7.951], [7.398, 9.168, 8.413], [3.726, 9.465, 13.65], [8.015, 10.39, 11.277], [2.952, 3.551, 11.965], [3.836, 0.393, 6.182], [2.869, 3.189, 7.412], [4.005, 7.99, 12.971], [0.127, 3.354, 7.716], [2.298, 4.622, 12.994], [7.943, 5.652, 6.133], [7.91, 9.407, 5.313], [2.57, 7.509, 10.352], [6.96, 10.434, 7.493], [2.509, 10.399, 12.96], [5.672, 6.67, 7.777], [6.789, 10.482, 5.872], [5.194, 10.15, 5.632], [3.836, 9.678, 9.667], [7.708, 10.284, 14.772], [5.534, 3.272, 6.539], [9.241, 6.39, 14.394], [0.074, 8.82, 5.837], [6.182, 8.06, 8.473], [6.534, 6.389, 6.446], [7.602, 4.289, 5.261], [2.514, 9.981, 5.93], [3.943, 3.288, 6.183], [5.715, 1.45, 9.547], [9.007, 8.393, 6.039], [6.63, 9.531, 13.822], [3.984, 0.674, 7.788], [2.973, 6.073, 6.351], [8.116, 2.613, 7.164], [3.692, 1.853, 5.428], [0.87, 2.14, 11.383], [1.816, 3.949, 9.537], [9.042, 3.619, 8.012], [3.614, 4.779, 5.529], [7.008, 1.477, 5.228], [4.993, 6.147, 11.194], [8.846, 6.849, 5.486], [2.285, 6.018, 12.206], [9.555, 10.397, 11.773], [8.65, 8.45, 7.638], [5.913, 5.393, 8.745], [4.246, 0.761, 9.344], [7.552, 1.437, 11.237], [10.28, 3.046, 12.256], [6.917, 2.459, 10.144], [6.145, 5.352, 10.398], [9.09, 6.006, 12.866], [6.134, 3.74, 10.75], [7.038, 2.917, 5.998], [7.869, 9.683, 9.842], [1.665, 5.462, 7.102], [0.773, 3.933, 13.32], [0.496, 6.048, 22.766], [8.244, 6.238, 18.968], [0.226, 2.6, 17.572], [8.136, 7.789, 20.757], [5.416, 0.794, 20.952], [1.728, 2.617, 18.905], [8.181, 2.537, 22.711], [5.158, 10.254, 13.696], [0.491, 2.548, 22.771], [3.132, 0.942, 18.555], [3.526, 7.501, 18.359], [6.496, 6.544, 16.195], [7.363, 8.163, 18.799], [0.489, 9.551, 22.772], [6.888, 4.288, 22.338], [0.723, 6.094, 17.101], [1.639, 4.094, 16.795], [6.519, 9.974, 18.743], [0.265, 8.018, 16.971], [4.234, 5.835, 19.167], [8.136, 4.286, 20.753], [8.181, 9.534, 22.717], [5.416, 4.294, 20.948], [1.638, 7.799, 22.343], [0.166, 0.796, 20.955], [9.45, 9.149, 16.078], [2.886, 7.805, 20.756], [6.86, 2.477, 18.459], [5.504, 7.527, 17.773], [8.136, 0.786, 20.759], [5.416, 7.797, 20.95], [6.87, 2.388, 15.655], [2.924, 4.281, 18.586], [0.164, 7.798, 20.956], [4.3, 2.544, 21.238], [6.887, 7.789, 22.341], [3.62, 9.496, 18.947], [0.058, 5.63, 15.095], [1.636, 0.798, 22.346], [8.185, 6.033, 22.712], [9.552, 2.543, 21.24], [4.234, 2.66, 19.108], [5.74, 2.542, 22.766], [2.932, 9.55, 22.716], [2.513, 2.247, 15.011], [9.093, 0.821, 16.93], [8.064, 4.342, 18.597], [1.887, 0.482, 15.295], [8.658, 1.6, 14.99], [1.337, 9.849, 10.127], [1.535, 0.755, 17.249], [8.013, 0.705, 18.702], [2.887, 4.297, 20.752], [2.937, 6.049, 22.707], [2.934, 2.552, 22.714], [9.554, 6.043, 21.24], [9.342, 2.477, 19.09], [10.11, 2.905, 15.608], [6.557, 4.736, 17.259], [9.55, 9.546, 21.243], [6.885, 0.789, 22.343], [2.797, 6.66, 16.595], [5.743, 6.042, 22.762], [4.304, 6.045, 21.234], [4.073, 3.914, 16.73], [0.166, 4.293, 20.954], [1.723, 6.029, 18.801], [7.866, 8.082, 16.842], [1.641, 4.296, 22.341], [4.299, 9.546, 21.241], [5.738, 9.542, 22.769], [2.887, 0.803, 20.759], [9.058, 9.471, 19.07], [0.87, 9.963, 11.914], [2.81, 3.593, 15.696], [4.906, 6.238, 14.976], [0.245, 4.095, 14.864], [9.275, 2.255, 13.2], [6.367, 8.021, 14.355], [4.517, 1.212, 17.054], [9.849, 4.561, 17.712], [10.478, 0.086, 14.807], [9.609, 4.1, 11.282], [3.617, 6.852, 11.509], [3.138, 9.414, 15.159], [1.227, 6.938, 11.282], [5.615, 2.738, 17.027], [2.853, 4.786, 14.512], [8.005, 5.775, 15.207], [5.105, 7.278, 13.859], [3.49, 5.92, 15.421]]}, "structure_after_r2SCAN": {"cell_angstrom": [10.5, 10.5, 28.0], "elements": "O O Si O O Si O O O O Si Si O Si O O Si Si Si O Si O O O Si Si O O O O Si Si O O O O Si O O O O O Si O Si Si O Si O O O O Si O O O O O O O O Si O Si Si Si O O Si O O O O O Hf O O O O O O Hf Hf Hf Hf O Hf Hf O O O O O O O Hf O Hf O O O O O O Hf O Hf Hf O O Hf O Hf O O O O O Hf Hf Hf O O Hf O O O Hf O O O Hf Hf O O Hf O O O O Hf Hf O O O Ta Be O Be O O O O O O Be O Be Ta O O Be Be", "tags": "1001110011011110011100101001010001101000000101000011000101100111111101012112212121111221111122222121122112221122212211111111222211122122121122221111111111111111111", "positions_angstrom": [[10.405, 6.684, 10.538], [4.109, 6.675, 7.357], [1.584, 4.051, 7.88], [0.916, 8.365, 12.246], [7.691, 6.007, 10.596], [2.244, 2.944, 10.662], [2.352, 7.379, 5.604], [8.678, 5.124, 7.497], [3.154, 1.759, 10.104], [8.254, 3.139, 9.402], [1.629, 8.667, 6.325], [9.207, 5.869, 11.184], [9.41, 8.224, 14.392], [2.424, 8.911, 9.384], [7.177, 9.533, 12.262], [1.655, 8.47, 7.951], [7.398, 9.168, 8.413], [3.733, 9.656, 13.564], [8.006, 10.442, 11.243], [2.965, 3.651, 11.936], [3.836, 0.393, 6.182], [2.869, 3.189, 7.412], [4.002, 8.169, 12.913], [0.127, 3.354, 7.716], [2.301, 4.758, 12.919], [7.943, 5.652, 6.133], [7.91, 9.407, 5.313], [2.587, 7.603, 10.311], [6.96, 10.434, 7.493], [2.518, 10.574, 12.862], [5.672, 6.67, 7.777], [6.789, 10.482, 5.872], [5.194, 10.15, 5.632], [3.833, 9.761, 9.697], [7.695, 10.531, 14.655], [5.534, 3.272, 6.539], [9.251, 6.635, 14.275], [0.074, 8.82, 5.837], [6.182, 8.06, 8.473], [6.534, 6.389, 6.446], [7.602, 4.289, 5.261], [2.514, 9.981, 5.93], [3.943, 3.288, 6.183], [5.693, 1.565, 9.512], [9.007, 8.393, 6.039], [6.608, 9.74, 13.754], [3.984, 0.674, 7.788], [2.973, 6.073, 6.351], [8.116, 2.613, 7.164], [3.692, 1.853, 5.428], [0.858, 2.261, 11.341], [1.829, 4.027, 9.522], [9.042, 3.619, 8.012], [3.614, 4.779, 5.529], [7.008, 1.477, 5.228], [5.007, 6.245, 11.161], [8.846, 6.849, 5.486], [2.295, 6.135, 12.115], [9.544, 10.499, 11.726], [8.65, 8.45, 7.638], [5.913, 5.393, 8.745], [4.244, 0.834, 9.339], [7.49, 1.468, 11.229], [10.273, 3.226, 12.148], [6.904, 2.53, 10.153], [6.161, 5.427, 10.39], [9.098, 6.165, 12.768], [6.18, 3.829, 10.796], [7.038, 2.917, 5.998], [7.882, 9.714, 9.82], [1.665, 5.462, 7.102], [0.758, 4.112, 13.217], [0.519, 6.338, 22.629], [8.262, 6.515, 18.825], [0.249, 2.855, 17.441], [8.159, 8.079, 20.62], [5.439, 1.084, 20.815], [1.744, 2.893, 18.779], [8.204, 2.828, 22.574], [5.152, 10.473, 13.553], [0.514, 2.838, 22.634], [3.149, 1.219, 18.418], [3.536, 7.781, 18.217], [6.496, 6.808, 16.085], [7.376, 8.446, 18.67], [0.512, 9.841, 22.635], [6.912, 4.579, 22.202], [0.738, 6.354, 16.963], [1.646, 4.343, 16.678], [6.534, 10.25, 18.644], [0.292, 8.279, 16.817], [4.243, 6.117, 19.032], [8.159, 4.577, 20.616], [8.204, 9.824, 22.58], [5.438, 4.584, 20.812], [1.661, 8.089, 22.206], [0.189, 1.086, 20.818], [9.462, 9.4, 15.946], [2.909, 8.095, 20.619], [6.879, 2.742, 18.324], [5.521, 7.806, 17.655], [8.159, 1.076, 20.622], [5.438, 8.087, 20.814], [6.851, 2.65, 15.523], [2.936, 4.565, 18.459], [0.187, 8.089, 20.819], [4.323, 2.834, 21.101], [6.91, 8.079, 22.205], [3.629, 9.777, 18.804], [0.067, 5.874, 14.967], [1.659, 1.089, 22.209], [8.208, 6.323, 22.575], [9.575, 2.833, 21.103], [4.257, 2.952, 18.97], [5.762, 2.832, 22.629], [2.955, 9.84, 22.579], [2.519, 2.476, 14.905], [9.091, 1.064, 16.785], [8.086, 4.619, 18.465], [1.906, 0.712, 15.173], [8.626, 1.852, 14.872], [1.326, 9.938, 10.085], [1.548, 1.005, 17.126], [8.027, 0.979, 18.571], [2.91, 4.587, 20.616], [2.96, 6.339, 22.57], [2.957, 2.842, 22.578], [9.577, 6.333, 21.103], [9.364, 2.745, 18.953], [10.085, 3.166, 15.488], [6.559, 4.997, 17.154], [9.573, 9.836, 21.106], [6.908, 1.079, 22.206], [2.823, 6.886, 16.468], [5.766, 6.332, 22.626], [4.327, 6.336, 21.097], [4.076, 4.186, 16.598], [0.189, 4.584, 20.818], [1.725, 6.305, 18.667], [7.886, 8.354, 16.723], [1.664, 4.586, 22.204], [4.322, 9.836, 21.104], [5.762, 9.832, 22.632], [2.91, 1.093, 20.622], [9.08, 9.754, 18.928], [0.86, 10.079, 11.874], [2.807, 3.81, 15.604], [4.932, 6.388, 14.863], [0.211, 4.34, 14.73], [9.218, 2.49, 13.074], [6.3, 8.269, 14.361], [4.531, 1.478, 16.93], [9.869, 4.828, 17.589], [10.503, 0.329, 14.67], [9.674, 4.287, 11.136], [3.624, 6.944, 11.432], [3.176, 9.652, 15.085], [1.244, 7.072, 11.221], [5.622, 3.017, 16.908], [2.838, 4.984, 14.424], [8.012, 6.051, 15.105], [5.093, 7.471, 13.796], [3.527, 6.085, 15.336]]}, "run_times": ["melt and quench of 2 cells with the learned potential PET-MAD, 64 runs (163 atoms): 3,108 to 7,064 s each on 4 vCPUs (AMD EPYC).", "r²SCAN relaxation, 128 runs (163 atoms): 104 to 1,560 s each on 16 vCPUs (AMD EPYC, Intel Xeon).", "HSE06 single point, 4 runs (163 atoms): 369 to 661 s each on 16 vCPUs (AMD EPYC, Intel Xeon)."]}